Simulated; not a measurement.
{"formula": "Y3Ir3Ga", "space_group": "Cmcm", "property": "electric field gradients and quadrupole couplings", "method": {"name": "r²SCAN", "program": "dft", "known_error": "These runs use's own PAW data, which differ from the ground state's."}, "notes": ["The gradients are for atoms at rest. Vzz is the tensor's principal value of largest size. A coupling is the size of eQVzz/h, for the isotope's tabulated quadrupole moment Q (Stone, IAEA, INDC(NDS)-0833, 2021). A site's number counts its element's sites in the structure's order.", "Spin–orbit coupling is left out, which can move the gradients at and beside Ir. In our tests it moved some heavy elements' by next to nothing, and Bi's in Bi₂Se₃ by over half."], "caution": "Some of these results are doubtful; see the notes after them.", "values": {"sites": {"Y1": {"Vzz_1e21_V_per_m2": -1.74, "asymmetry": 0.52}, "Y2": {"Vzz_1e21_V_per_m2": 6.24, "asymmetry": 0.88}, "Ir1": {"Vzz_1e21_V_per_m2": -30.8, "asymmetry": 0.41, "Vzz_axis": "along c", "isotope": "191Ir", "quadrupole_coupling_size_MHz": 608, "highest_NQR_line_MHz": 313}, "Ir2": {"Vzz_1e21_V_per_m2": -29.0, "asymmetry": 0.82, "Vzz_axis": "towards a neighbouring Ir", "isotope": "191Ir", "quadrupole_coupling_size_MHz": 572, "highest_NQR_line_MHz": 316}, "Ga": {"Vzz_1e21_V_per_m2": 14.1, "asymmetry": 0.37, "isotope": "69Ga", "quadrupole_coupling_size_MHz": 58.4, "highest_NQR_line_MHz": 29.8}}}, "structure": {"cell": {"a": 4.114, "b": 10.236, "c": 13.711}, "sites": [["Y", "4c", 0, 0.0146, 0.25], ["Y", "8f", 0, 0.2956, 0.1059], ["Ir", "4c", 0, 0.7304, 0.25], ["Ir", "8f", 0, 0.4139, 0.5884], ["Ga", "4a", 0, 0, 0]], "relaxed_in": "r²SCAN", "starting_structure": "a calculated one from the Alexandria database"}, "ground_state": {"method": "r²SCAN", "program": "dft", "energy_above_hull_meV_per_atom": 8, "magnetic_order": "none"}, "notes_on_the_results": {"notes": ["By Löwdin's projections in the DFT code, Ir1's d orbitals hold 8.12 electrons, and dxy + dx²−y² − (dxz + dyz)/2 − dz² is +0.13, with z along the axis of Vzz; Ir2's d orbitals hold 8.17 electrons, and dxy + dx²−y² − (dxz + dyz)/2 − dz² is +0.13, with z along the axis of Vzz. These counts move charge from anions to cations, so they compare only between sites with like neighbours, and to about 0.03 electron. A positive imbalance makes Vzz more positive, but uneven p orbitals, which aren't counted, often outweigh it.", "The gradient at Ir1 and Ir2 is less sure than the known error says.", "At Y1, Y2 and Ga, a coarser mesh of k-points may change the gradient by up to a quarter, or by 0.04 × 10²¹ V/m² where it is small.", "Where the asymmetry is near 1, Vzz's sign and axis say little."]}, "run_times": {"this_property": ["r²SCAN single point with electric field gradients (14 atoms, 768 k-points): 3.2 min on 4 vCPUs (Intel Xeon).", "r²SCAN single point with electric field gradients on a coarser k-mesh as a check (14 atoms, 324 k-points): 56 s on 4 vCPUs (Intel Xeon).", "r²SCAN single point (14 atoms, 324 k-points): 19 s on 16 vCPUs (AMD EPYC).", "Together these used 21 vCPU-minutes."]}}